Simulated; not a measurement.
{"fragment": "SiCl2I2", "formula": "SiCl2I2", "face": "tetragonal MoSi₂(110)", "about": "Part of a network of reactions for the thermal atomic layer deposition of MoSi2 on itself. The slab was cut from the crystal at rev-vdW-DF2's lattice (a = 3.215, c = 7.867 Å), and is 6.8 Å thick, with its lowest 50% of atoms held and Mo and Si outermost. In rev-vdW-DF2 its surface energy is 8% above that of the lowest face that was tried, (112), at chemical potentials midway between those of the film's equilibria with its two neighbouring solids. In rev-vdW-DF2's tests of this slab with Cl, CO and an adatom, a finer k-mesh than the energies' moved an energy of adsorption by up to 0.005 eV (0.2%), a wider cell (where the site was the same) by 0.007 eV (0.3%), and more held layers by 0.04 eV (2.1%), where the percentages are of those energies' mean size. The film is taken to be this form of the crystal, though it may grow in another, or be amorphous.", "method": "Plane-wave PAW DFT. rev-vdW-DF2 made the structures and vibrations, from starts that learned potentials proposed, and r²SCAN+rVV10, optB88-vdW and RPBE are single points on those structures. optB88-vdW is close kin to rev-vdW-DF2, so their agreement shows little, and RPBE has no dispersion, so it binds large fragments too weakly. A star marks what is adsorbed. Each fragment is alone in its cell on a clean face, where a film that grows is crowded and rough. Energies are electronic, with no zero-point energy unless they say so. The slab is Mo28Si56, with its lowest 42 atoms held, in a cell of 1.25 nm² by 25 Å, with a dipole correction. Its k-mesh is 2×2 shifted for structures and 3×3 for energies, which are extrapolated from a Gaussian smearing of 0.2 eV. Each energy had a search for lower electronic states. rev-vdW-DF2's also tested for a magnet, and the other methods have spin only where it found one. Free molecules and solids were relaxed in rev-vdW-DF2 too, in cells and meshes of their own, and each method has one cutoff for them and the slab. Atoms count as bonded within 1.22 times the sum of their covalent radii plus 0.1 Å, and hollows of different stacking aren't told apart. Wavenumbers are with the slab held still, so by the reduced mass the stretch of a bond to one of its atoms is too low, by up to about half where that atom is much the lighter.", "search": "The learned potential PET-MAD relaxed 112 starts, which were made by bringing the free molecule down onto the face, and as that could put its centre on the slab, 72 more that were docked. It then tried 96 changes to the lowest. Another learned potential relaxed 144 more starts. DFT relaxed 2 of the proposed structures.", "known_errors": ["Against 9 binding energies of H, O and small molecules on Ru, Rh and Ir, derived from measurements, the mean absolute error was 0.33 eV (29% of the mean size) in rev-vdW-DF2, 0.49 (43%) in r²SCAN+rVV10, 0.33 (29%) in optB88-vdW and 0.29 (25%) in RPBE. In rev-vdW-DF2, all of them were too strong. RPBE's error is mostly that of NH₃ and two alkanes, which it binds too weakly or not at all. In rev-vdW-DF2, 7 differences between them of over 0.2 eV (0.61 on average) were 25% off, and 100% had the right sign. So rev-vdW-DF2 missed our pass mark (0.2 eV and 25%, with differences under 50% off and 85% right in sign). Trends between faces are barely tested. No measured case had a halogen, a precursor or a large ligand, or was on Mo or a compound.", "A random 75 early fragments were searched again, about three times as hard and from another seed. In rev-vdW-DF2 that found a state over 0.1 eV lower (3% of a mean formation energy) in 6 of them, by at most 0.8 eV. The larger ones among them had had about 50 to 65 starts on PET-MAD, where later ones have 112."], "first_starts_that_became_something_else_on_PET-MAD": {"SiCl2I* + I*": 1}, "adsorption_energy_eV": {"reaction": "SiCl2I2(g) → SiCl2I2*", "rev-vdW-DF2": -2.78, "r²SCAN+rVV10": -2.63, "optB88-vdW": -2.79, "RPBE": -1.15, "range": "1.64 eV, 70% of their mean size (0.16 eV without RPBE)", "signs": "agree"}, "formation_energy_eV": {"reaction": "2 HCl(g) + SiH4(g) + 2 HI(g) → SiCl2I2* + 4 H2(g)", "rev-vdW-DF2": -5.64, "r²SCAN+rVV10": -5.61, "optB88-vdW": -5.74, "RPBE": -3.64, "range": "2.10 eV, 41% of their mean size (0.13 eV without RPBE)", "signs": "agree"}, "desorption": {"about": "Whole, by detailed balance with an ideal gas, assuming that every collision sticks with no barrier, on 15 sites a nm². It may react sooner. The adsorbate's atoms vibrate harmonically on a rigid slab, with imaginary modes and those under 50 cm⁻¹ raised to that, which understates the entropy of what is loosely bound.", "°C": [200, 300, 400], "rev-vdW-DF2_zero_point_change_on_adsorbing_eV": -0.01, "free_energy_of_adsorption_at_10_Pa_eV": {"rev-vdW-DF2": [-1.43, -1.16, -0.9], "r²SCAN+rVV10": [-1.28, -1.01, -0.75], "optB88-vdW": [-1.44, -1.17, -0.91], "RPBE": [0.2, 0.47, 0.73]}, "log10_rate_constant_per_s": {"rev-vdW-DF2": [-11.6, -6.6, -3.2], "r²SCAN+rVV10": [-10.0, -5.3, -2.0], "optB88-vdW": [-11.7, -6.7, -3.2], "RPBE": [5.8, 7.7, 9.1], "range": [17.5, 14.4, 12.3], "range_without_RPBE": [1.7, 1.4, 1.2]}}, "in_rev-vdW-DF2": {"bonded": "Si to 1 Si; Cl to 1 Mo; I to 1 Mo (×2)", "bonds_to_the_slab_Å": {"Si2–Si(s)": [2.55], "Cl3–Mo(s)": [2.56], "I4–Mo(s)": [2.83], "I5–Mo(s)": [2.83]}, "own_bonds_Å": {"Cl1–Si2": 2.12, "Si2–Cl3": 2.31, "Si2–I4": 2.75, "Si2–I5": 2.75}, "bader_charge_e": -0.71, "bader_charges_e": {"Cl1": -0.72, "Si2": 1.31, "Cl3": -0.64, "I4": -0.33, "I5": -0.33}, "work_function_eV": {"clean": 4.45, "with_it": 5.0}, "d_band_centre_of_the_bonded_atoms_when_clean_eV": -0.11, "largest_move_of_a_slab_atom_Å": 0.24, "wavenumbers_cm-1": "27 28 54 62 65 95 98 112 123 143 171 218 240 281 468", "poses_and_their_eV_above_it_on_the_structures_mesh": [["Si to 1 Si; Cl to 1 Mo; I to 1 Mo (×2)", 0.0], ["Cl to 1 Mo (×2); Si to 1 Si; I to 1 Mo", 0.36]], "structure_Å": "Cl1 0.00 0.00 4.89; Si2 -0.17 0.03 2.77; Cl3 2.09 -0.40 2.52; I4 -1.97 -2.05 2.76; I5 -1.08 2.62 2.76; Si(s) -0.45 0.08 0.24; Mo(s) 2.18 -0.42 -0.04; Mo(s) -2.15 -1.93 -0.06; Mo(s) -1.28 2.59 -0.06"}, "run_times": ["a search for a fragment's poses with the learned potential PET-MAD (89 atoms): 656 s on 16 vCPUs (AMD EPYC).", "relaxations with a learned potential, and not DFT (89 atoms): 22 s on one shared H100.", "rev-vdW-DF2 relaxation of a slab, 3 runs (84 to 89 atoms): 23 to 173 s each on 16 vCPUs (AMD EPYC, Intel Xeon).", "rev-vdW-DF2 single point on a slab, with a search for lower electronic states, 3 runs (84 to 89 atoms): 23 to 493 s each on 16 vCPUs (AMD EPYC, Intel Xeon).", "r²SCAN+rVV10 single point on a slab, with a search for lower electronic states, 2 runs (84 to 89 atoms): 89 to 122 s each on 16 vCPUs (AMD EPYC).", "optB88-vdW single point on a slab, with a search for lower electronic states, 2 runs (84 to 89 atoms): 34 to 85 s each on 16 vCPUs (AMD EPYC, Intel Xeon).", "RPBE single point on a slab, with a search for lower electronic states, 2 runs (84 to 89 atoms): 37 to 62 s each on 16 vCPUs (AMD EPYC, Intel Xeon).", "rev-vdW-DF2 force constants of an adsorbate by finite differences in the DFT code (89 atoms): 372 s on 16 vCPUs (AMD EPYC)."]}